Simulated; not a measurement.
{"formula": "Ir", "space_group": "R-3m", "property": "Bader charges", "method": {"name": "r²SCAN, with Bader's analysis of the density", "program": "our DFT code", "known_error": "In our tests on over 100 crystals, our DFT code's and VASP's mean charges of an element differed by 0.01 e in the median, and by about 0.3 e at most, in perchlorates, where our DFT code's match a calculation with all the electrons."}, "notes": ["A Bader charge is not an oxidation state: in a salt it's usually smaller, and in an alloy it also counts how the atoms share the space.", "Our own script averages the atoms' charges, and gives any maximum of the density on a bond between two like atoms of a non-metal or metalloid to those atoms.", "Electrons between the atoms, as in an electride, count as an atom's unless the density has a maximum there.", "The values leave out spin–orbit coupling."], "caution": "The crystal's structure or ground state is in some doubt; see the notes after the results.", "structure": {"cell": {"a": 2.686, "c": 14.232}, "sites": [["Ir", "6c", 0, 0, 0.0886]], "relaxed_in": "r²SCAN", "starting_structure": "a calculated one from the Alexandria database"}, "values": {"mean_charges_e": {"Ir": 0.0}, "mean_basin_volumes_Å3": {"Ir": 14.8}}, "ground_state": {"method": "r²SCAN", "program": "our DFT code", "energy_above_hull_meV_per_atom": 181, "magnetic_order": "none"}, "notes_on_the_results": {"notes": ["The remaining notes are on the crystal's structure and ground state.", "Another structure of this formula, a measured one (COD 9008470) in space group Fm-3m, lies 181 meV per atom below the crystal."]}, "run_times": {"this_property": ["Our DFT code, r²SCAN single point with Bader charges (2 atoms, 8,000 k-points): 12 s on 4 vCPUs (Intel Xeon)."]}}